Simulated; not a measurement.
{"formula": "Fe5Sb4", "space_group": "Imm2", "property": "magnetic moments under pressure", "method": {"name": "r²SCAN, from cells of slightly less and more volume with the shape and atoms relaxed, at 0 K", "program": "dft", "known_error": "In our tests of r²SCAN on three strongly magnetic metals, the net moment's fall with pressure was within 12% of the measured one in two of them, but three times too small in YFe₂, and in 29 crystals whose d ln m/d ln V was 1 or more, another meta-GGA found no magnetic order in half, and typically differed by a factor of two in the rest."}, "notes": ["The values leave out spin–orbit coupling.", "The remaining notes are on the crystal's structure and ground state.", "r²SCAN puts the magnetic metals Cr, Fe and Co too low in energy beside many of their compounds, so one that has been made can seem unstable, most of all where that element is among its competing phases.", "r²SCAN can give a metal moments that are too large, or that the real one lacks, and can choose the wrong order."], "caution": "Some of these results are doubtful; see the notes after them.", "structure": {"cell": {"a": 4.17, "b": 10.227, "c": 7.336}, "sites": [["Fe", "2a", 0, 0, 0], ["Fe", "4d", 0, 0.1283, 0.3369], ["Fe", "4d", 0, 0.3799, 0.3532], ["Sb", "2a", 0, 0, 0.652], ["Sb", "2b", 0, 0.5, 0.7082], ["Sb", "4d", 0, 0.2605, 0.0136]], "relaxed_in": "r²SCAN", "starting_structure": "a calculated one from the Materials Project"}, "values": {"log_moment_slope_with_log_volume": 0.82, "hydrostatic_bulk_modulus_GPa": 102}, "ground_state": {"method": "r²SCAN", "program": "dft", "energy_above_hull_meV_per_atom": 113, "magnetic_order": "ferromagnetic"}, "notes_on_the_results": {"notes": ["With 0.5% less and more volume (steps of 0.005 in ln V), and the shape and atoms relaxed, in the same magnetic order, the pressure changes by +0.522 and −0.499 GPa, which is a bulk modulus of 102 GPa. Each 1% of volume changes a by 0.31%, b by 0.33% and c by 0.36%.", "The integral of the spin density's size, which is 1.57 μB per atom, changes by −0.40% when squeezed and by +0.42% when stretched, so d ln m/d ln V is 0.82. The net moment changes by −0.0318 and +0.0357 μB per formula unit.", "The usual steps of 2%, with a looser tolerance on the forces, were set aside, since their modulus differed from the one that their energies imply. The cause may be numerical, but these results may also hold only for small changes of volume.", "Its elastic constants didn't settle whether the structure is mechanically stable, and these results are for it with its symmetry kept.", "The three cells that give the values were all relaxed in the DFT code. The run times, inputs and messages also cover those of the larger steps."]}, "run_times": {"this_property": ["r²SCAN relaxation in a fixed cell, 8 runs (9 atoms, 576 k-points, spin-polarised): from 32 s (4 steps) to 3.0 min (5 steps) on 16 vCPUs, summing to 12 min.", "r²SCAN relaxation in a fixed cell, 5 runs (9 atoms, 576 k-points, spin-polarised): from 98 s (1 step) to 4.0 min (3 steps) on 4 vCPUs (Intel Xeon), summing to 15 min.", "Together these used 4.0 vCPU-hours."]}}